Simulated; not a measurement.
{"formula": "YbICl2", "space_group": "C2/m", "property": "magnetic ground state among collinear orders", "method": {"name": "r²SCAN+rVV10", "program": "dft", "known_error": "On compounds of Ce, Yb and the actinides in our tests, it told rightly whether a magnet has a net moment or is an antiferromagnet in 29 of 41, and gave moments to 30 of 43 that have no magnetic order. Its competing phases and elements may have used any of our builds. Put on one zero, their energies agreed within 0.13 meV per atom in nine of ten, but about one magnetic run in fifty ended in another state."}, "notes": ["The moments are spins alone, and a site's is that within a sphere whose radius is about 0.4 of its atom's shortest bond.", "The values with spin–orbit coupling rest on a further run, with no atom moved and the spins started along c. All the others leave it out.", "r²SCAN binds trivalent Yb too weakly, by about 0.6 eV for each Yb atom beyond its usual error, and divalent YbCl₂ by 0.4, in our tests against measurement. It also puts Yb's filled 4f levels too high, which narrows the gap of a compound of divalent Yb or closes it.", "The ground state's two gaps alone don't show whether spin–orbit coupling has inverted the bands.", "Beside the open 4f shell of trivalent Ce, Eu or Yb, the gap in r²SCAN+rVV10 usually opens at the 4f levels, and was 4 to 8 times too narrow in our tests on five oxides."], "caution": "Some of these results are doubtful; see the notes after them.", "values": {"magnetic_order": "antiferromagnetic", "kind_of_order_is_decided_in_this_method": true, "net_moment_μB_per_formula_unit": 0.0, "site_moments_μB": {"Yb": [0.7, -0.7]}, "with_spin_orbit": {"sizes_of_spin_moments_μB": {"Yb": 0.62}}, "without_it_on_the_same_k_points": {"sizes_of_spin_moments_μB": {"Yb": 0.7}}, "list_of_orders": [{"order": "the ground state's order (spins opposed in all of the Yb–Yb pairs at 3.86 Å, all at 4.72 Å, none at 6.32 Å and all at 6.34 Å)", "energy_meV_per_magnetic_atom": -0.9}, {"order": "spins opposed in none of the Yb–Yb pairs at 3.86 Å, all at 4.72 Å, all at 6.32 Å and all at 6.34 Å", "energy_meV_per_magnetic_atom": -0.7}, {"order": "spins opposed in half of the Yb–Yb pairs at 3.86 Å, all at 4.72 Å, half at 6.32 Å and none at 6.34 Å", "energy_meV_per_magnetic_atom": -0.6}, {"order": "parallel spins", "energy_meV_per_magnetic_atom": 0}]}, "structure": {"cell": {"a": 6.756, "b": 13.177, "c": 6.345, "beta": 110.9}, "sites": [["Yb", "4g", 0, 0.1788, 0], ["I", "4i", 0.2553, 0, 0.2612], ["Cl", "8j", 0.2608, 0.3128, 0.2458]], "relaxed_in": "r²SCAN+rVV10", "starting_structure": "a guess, made by putting other elements into another crystal's structure, and relaxing or resizing it with learned potentials"}, "ground_state": {"method": "r²SCAN+rVV10", "program": "dft", "energy_above_hull_meV_per_atom": 38}, "notes_on_the_results": {"notes": ["By their coarse meshes of k-points, the list's energies can be several meV off.", "Spins are opposed in all of the Yb–Yb pairs at 3.86 Å and in all at 4.71 Å.", "This is the lowest state found from 18 collinear starts. The list's distances and energies, per Yb, are from rougher runs with fewer k-points, on the structure relaxed from parallel spins. With the two compared states relaxed and with the full k-points, this state lies 6.1 meV per Yb below parallel spins. The list leaves out further states, from +1.4 up."]}}